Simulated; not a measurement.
{"formula": "GaAl2N3", "space_group": "Cc", "property": "electronic permittivity and Born charges", "method": {"name": "HSE06 perturbation theory, with the ions held, on the structure from r²SCAN", "program": "dft", "known_error": "In our tests of HSE06 on 19 crystals without moments, the electronic permittivity was typically 2% from the measured one, and at worst 35% too low."}, "notes": ["The indices and the reflectance, at normal incidence, hold well below the gap and above the vibrations, and the polarisability is by Clausius and Mossotti's relation. A single permittivity is a mean over directions, and the single index and the reflectance follow from the mean electronic permittivity. The principal indices are listed lowest first, and the birefringence is their spread.", "Tensors have x along a and y in the plane of a and b, and a Born tensor is that of the atom at its site's listed position, with a row for each direction of the field. An element's sites are numbered in the structure's order.", "The structure's stability wasn't tested in HSE06.", "The remaining notes are on the crystal's structure and ground state.", "The gap in r²SCAN is typically 20 to 30% too narrow, by our tests."], "values": {"electronic_permittivity": 4.5, "refractive_index": 2.12, "principal_refractive_indices": [2.12, 2.121, 2.122], "birefringence": 0.002, "reflectance_below_the_gap": 0.129, "electronic_polarisability_Å3_per_formula_unit": 8.28, "electronic_permittivity_tensor": [[4.5, 0, 0], [0, 4.5, 0], [0, 0, 4.5]], "born_charges_e": [{"site": "Ga", "mean": 2.6, "tensor": [[2.6, 0.02, -0.02], [0.01, 2.59, 0.09], [-0.04, -0.1, 2.61]]}, {"site": "Al1", "mean": 2.58, "tensor": [[2.59, -0.13, -0.03], [0.17, 2.57, 0.1], [-0.03, -0.11, 2.57]]}, {"site": "Al2", "mean": 2.57, "tensor": [[2.56, 0.15, 0.06], [-0.15, 2.6, 0], [0.08, 0, 2.56]]}, {"site": "N1", "mean": -2.6, "tensor": [[-2.58, -0.01, 0], [-0.01, -2.57, 0], [0, -0.01, -2.64]]}, {"site": "N2", "mean": -2.58, "tensor": [[-2.57, -0.04, 0.02], [0, -2.6, 0.03], [0.03, 0.01, -2.55]]}, {"site": "N3", "mean": -2.58, "tensor": [[-2.6, -0.03, -0.03], [0.01, -2.59, 0.01], [-0.04, 0.01, -2.55]]}]}, "measured": ["Measured on Al2GaN3 (alloy, P63mc): refractive index 2.211 (film, along c, prism coupling at 632.8 nm).", "Measured on Al2GaN3 (alloy, P63mc): refractive index 2.174 (film, in the basal plane, prism coupling at 632.8 nm).", "Measured on Al2GaN3 (alloy, P63mc): refractive index 2.176 (film, in the basal plane, prism coupling at 632.8 nm)."], "structure": {"cell": {"a": 5.403, "b": 9.359, "c": 5.404, "beta": 109.48}, "sites": [["Ga", "4a", 0, 0.0844, 0], ["Al", "4a", 0, 0.2512, 0.4998], ["Al", "4a", 0.4993, 0.0831, 0.4998], ["N", "4a", 0.3692, 0.4123, 0.118], ["N", "4a", 0.3716, 0.245, 0.6281], ["N", "4a", 0.3837, 0.083, 0.1286]], "relaxed_in": "r²SCAN", "starting_structure": "a calculated one from the Alexandria database"}, "ground_state": {"method": "r²SCAN", "program": "dft", "energy_above_hull_meV_per_atom": 18, "magnetic_order": "none"}, "notes_on_the_results": {"notes": ["The remaining notes are on the crystal's structure and ground state.", "Another structure of this formula, one from the Materials Project in space group Cm, lies 12 meV per atom below the crystal."]}, "run_times": {"this_property": ["HSE06 single point (12 atoms, 3×3×3 k-mesh): 10 s on 16 vCPUs (AMD EPYC).", "HSE06 DFPT permittivity and Born charges with their ground state (12 atoms, 3×3×3 k-mesh, 4×4×4 k-mesh for the field's response in a reduced basis, 8×8×8 k-mesh for the sum of the electric susceptibility, 3×3×3 k-mesh for the exact exchange in that response): 25 min on 16 vCPUs (AMD EPYC).", "Together these used 6.7 vCPU-hours."]}}